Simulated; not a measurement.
{"title": "I* + H* → HI(g), at the two atoms of one dimer (Ge–I and Sn–H) on otherwise H-covered Ge(001)-2×1", "sort": "recombinative desorption", "process": "epitaxy on Ge from the vapour, or its doping, pretreatment or contamination", "equation": "I* + H* → HI(g)", "surface": "H-covered Ge(001)-2×1: rows of dimers, eight to a cell. Each dangling bond bears H, except at the reacting site. The site is the two atoms of one dimer (Ge and Sn), of which the first bears I and the second H. In the equation, * marks a group on the surface.", "series": [{"series": "recombinative desorption, as the reaction changes (crystal: Ge; face: (001)-2×1; cover of the other sites: H; site: the two atoms of one dimer; site's atoms: Ge and Sn)", "what_changes": "the reaction", "here": "I* + H* → HI(g), at the two atoms of one dimer (Ge–I and Sn–H)"}, {"series": "recombinative desorption, as the site's atoms change (reaction: I* + H* → HI(g); crystal: Ge; face: (001)-2×1; cover of the other sites: H; site: the two atoms of one dimer)", "what_changes": "the site's atoms", "here": "at the two atoms of one dimer (Ge–I and Sn–H)"}, {"series": "recombinative desorption, as the cover of the other sites changes (reaction: I* + H* → HI(g); crystal: Ge; face: (001)-2×1; at the two atoms of one dimer (Ge–I and Sn–H))", "what_changes": "the cover of the other sites", "here": "H"}, {"series": "recombinative desorption, as the face changes (reaction: I* + H* → HI(g); crystal: Ge; cover of the other sites: H; site's atoms: Ge and Sn)", "what_changes": "the face", "here": "(001)-2×1, at the two atoms of one dimer (Ge–I and Sn–H)"}, {"series": "recombinative desorption, as the site changes (reaction: I* + H* → HI(g); crystal: Ge; face: (001)-2×1; cover of the other sites: H; site's atoms: Ge and Sn)", "what_changes": "the site", "here": "at the two atoms of one dimer (Ge–I and Sn–H)"}], "method": {"slab": "The slab has 7 atomic layers, and was built at the bulk's r²SCAN+rVV10 lattice constants. Its lowest two layers are held, as is the underside's ending of H. The top's reconstruction and cover were chosen, and weren't tested against others. For this record DFT relaxed all but the 64 held atoms of the slab's 160 (SnGe₁₁₁H₄₇I), in a periodic cell of 16.00 by 16.00 Å at 90° (2.56 nm²) that is 25 Å high.", "dft": "Plane-wave PAW DFT in our DFT code, with a cutoff of 510 eV (around which the plane waves fade out), the single k-point (0.25, 0.25), Gaussian smearing of 0.02 eV and a dipole correction. Each gas is one molecule in a box, at the same cutoff. Structures were converged on r²SCAN+rVV10's own forces, to 0.03 eV/Å unless a doubt says otherwise, by our optimiser, in which a learned potential only chooses the next point. Each energy is then a single point with a search for lower electronic states, magnetic ones included. The values in HSE06-D3(BJ), rev-vdW-DF2 and RPBE are such single points on r²SCAN+rVV10's structures, and not those methods' own minima or saddles. RPBE has no dispersion term, so can put a state that dispersion binds, as it does a large adsorbed molecule, far too high.", "search": "Paths were searched with the potential PET-MAD (PET-MAD-S 1.6, learned from r²SCAN without spin), with D3(BJ) added. From 3 choices of reacting atoms it relaxed 217 poses with the bonds half made, tried to climb from 5 of them to saddles, and drove the bonds from 20 other starts, and found 14 paths, repeats included. 2 of the lowest paths were then tried in DFT. The record gives one that runs downhill from the gas if there is one, and otherwise the lowest, preferring those without side reactions. Each saddle has a negative curvature in DFT, and was followed down on both sides. A lower path, or another reaction altogether, may exist.", "clusters": "A value “on a cluster” is the slab's in HSE06-D3(BJ), plus the named method's less HSE06-D3(BJ)'s on H13Ge8ISn, which is cut from each structure around the reacting atoms, with H on its 12 cut bonds. A gas is its own cluster. Those runs are our DFT code's, all-electron and scalar-relativistic, with the functionals in x2c-TZVPPall with added diffuse functions, and with no counterpoise correction. Whatever the cluster leaves out, such as most of a molecule's binding by dispersion, stays the hybrid's. As a test of the cut, the change from r²SCAN+rVV10 to HSE06-D3(BJ) in the barrier differs by 0.01 eV between cluster and slab, or 1% of that value.", "zero_point_terms": "They are harmonic, from the vibrations of 8 atoms at and around the reacting bonds, with all the others held. Each is for r²SCAN+rVV10's own states, and needn't suit a method whose value is between others.", "warnings": "The optimiser's points go through the program's interface for dynamics, which can warn of a trajectory's energy whenever the search jumps to an unrelated structure. A real change of electronic state at a given structure shows against its single point, and is then listed as a doubt."}, "known_errors": ["This sort of step missed our check against measurements. Against 6 measured barriers to the desorption of H₂ from Si, Ge and diamond, and of HCl and HBr from Ge, with zero-point terms added and the lowest of our mechanisms for each, r²SCAN+rVV10 was off by 0.33 eV on average (15% of their mean size), and too high in 4. On the same structures the error was 0.34 eV (15%) in HSE06-D3(BJ), 0.43 eV (19%) in rev-vdW-DF2, 0.49 eV (21%) in RPBE. Of 8 differences over 0.3 eV between those cases, r²SCAN+rVV10 had the right sign in 8, and was off by 0.63 eV (39%) on average. Most of the references rest on desorption peaks with an assumed prefactor, and are uncertain by about 15%. The largest misses, on diamond, are each for one mechanism. ", "In 94 random steps of this kind, a second search with two to four times the tries found a path more than 0.1 eV lower, or one with no barrier, in 6, where barriers averaged 1.0 eV. Six slower ones hadn't ended, and neither search can find a mechanism that wasn't among its routes.", "On our structures, mostly of non-metals, VASP's single points repeated 133 of r²SCAN+rVV10's barriers to 0.008 eV on average (1% of their mean size), and 159 reaction energies to 0.012 eV (1%). A finer k-mesh moved such values by under 0.01 eV on average (under 1%), and by 0.17 eV at most.", "Energies are electronic ones, extrapolated to no smearing, with no zero-point, thermal or entropy terms and no spin–orbit coupling. They hold for this slab and coverage, and the slab's size wasn't varied for this case."], "reacting_bonds": {"site_and_mechanism": "the two groups join and leave", "bonds_to_form": ["I159–H160"], "bonds_to_break": ["Sn12–H160"], "pairs_that_the_search_drew_together": ["Sn12–I159"], "bonds_free_to_break_or_stay": ["Ge11–I159"]}, "outcome": "One saddle was found on the path. The path's largest rise is from the surface before the step to the products apart.", "values": [{"quantity": "barrier", "definition": "The energy of the saddle less that of the surface before the step.", "eV": {"r²SCAN+rVV10": 1.6, "HSE06-D3(BJ)": 1.6, "rev-vdW-DF2": 1.26, "RPBE": 1.26, "ωB97M-V on a cluster": 1.69}, "agreement": "The slab's 3 methods with dispersion span 0.34 eV, or 21% of r²SCAN+rVV10's value.", "zero_point_term_to_add_eV": {"r²SCAN+rVV10": -0.03}}, {"quantity": "reverse barrier", "definition": "The energy of the saddle less that of the path's end.", "eV": {"r²SCAN+rVV10": 0.01, "HSE06-D3(BJ)": 0.02, "rev-vdW-DF2": 0.03, "RPBE": 0.01, "ωB97M-V on a cluster": 0.06}, "agreement": "The slab's 3 methods with dispersion span 0.02 eV.", "zero_point_term_to_add_eV": {"r²SCAN+rVV10": -0.01}}, {"quantity": "largest rise", "definition": "Each method's own largest rise from one state to a later one, between the reactants and the products, among the states that it calculated. In r²SCAN+rVV10 it's from the surface before the step to the products apart.", "eV": {"r²SCAN+rVV10": 2.06, "HSE06-D3(BJ)": 2.14, "rev-vdW-DF2": 1.65, "RPBE": 1.28, "ωB97M-V on a cluster": 2.18}, "agreement": "The slab's 3 methods with dispersion span 0.49 eV, or 24% of r²SCAN+rVV10's value.", "zero_point_term_to_add_eV": {"r²SCAN+rVV10": -0.05}}, {"quantity": "reaction energy", "definition": "The energy of the products apart less that of the surface before the step. It's negative where the step releases energy. The surface after is the lowest of 3 relaxed forms.", "eV": {"r²SCAN+rVV10": 2.06, "HSE06-D3(BJ)": 2.14, "rev-vdW-DF2": 1.65, "RPBE": 1.28, "ωB97M-V on a cluster": 2.18}, "agreement": "The slab's 3 methods with dispersion agree on the sign, and span 0.49 eV, or 24% of r²SCAN+rVV10's value. RPBE, without dispersion, has the same sign as r²SCAN+rVV10.", "zero_point_term_to_add_eV": {"r²SCAN+rVV10": -0.05}}, {"quantity": "reaction energy before anything leaves", "definition": "The energy of the path's end less that of the surface before the step.", "eV": {"r²SCAN+rVV10": 1.58, "HSE06-D3(BJ)": 1.57, "rev-vdW-DF2": 1.23, "RPBE": 1.25, "ωB97M-V on a cluster": 1.63}, "agreement": "The slab's 3 methods with dispersion agree on the sign, and span 0.35 eV, or 22% of r²SCAN+rVV10's value. RPBE, without dispersion, has the same sign as r²SCAN+rVV10.", "zero_point_term_to_add_eV": {"r²SCAN+rVV10": -0.03}}, {"quantity": "desorption energy of what leaves", "definition": "The energy of the products apart less that of the path's end. It includes the surface's relaxation afterwards, and no barrier to it was searched for.", "eV": {"r²SCAN+rVV10": 0.47, "HSE06-D3(BJ)": 0.57, "rev-vdW-DF2": 0.42, "RPBE": 0.03, "ωB97M-V on a cluster": 0.55}, "agreement": "The slab's 3 methods with dispersion agree on the sign, and span 0.15 eV, or 32% of r²SCAN+rVV10's value.", "zero_point_term_to_add_eV": {"r²SCAN+rVV10": -0.03}}], "rate_constants": {"about": "log₁₀ of rates in s⁻¹ over one saddle at one site, by harmonic transition-state theory. Each takes its method's energies, and r²SCAN+rVV10's quantum vibrations of the atoms that the zero-point terms cover, with those under 50 cm⁻¹ raised to that. The spread is that of the methods with dispersion. It isn't the whole error, since tunnelling, other paths, anharmonic motion and the other atoms' entropy are left out. None is given where a barrier is too low for the theory, or from a molecule that the method binds by under 3kT. They haven't been checked against measurements, and aren't rates of growth or etching.", "tables": [{"of": "From the surface before the step over the saddle. The products lie above this saddle, so the whole step can be far slower.", "rates": [{"celsius": 300, "log10_per_second": {"r²SCAN+rVV10": -0.6, "HSE06-D3(BJ)": -0.6, "rev-vdW-DF2": 2.4, "RPBE": 2.4, "ωB97M-V on a cluster": -1.4}, "spread_in_decades": 3.8}, {"celsius": 400, "log10_per_second": {"r²SCAN+rVV10": 1.5, "HSE06-D3(BJ)": 1.5, "rev-vdW-DF2": 4.1, "RPBE": 4.0, "ωB97M-V on a cluster": 0.8}, "spread_in_decades": 3.3}, {"celsius": 500, "log10_per_second": {"r²SCAN+rVV10": 3.1, "HSE06-D3(BJ)": 3.1, "rev-vdW-DF2": 5.3, "RPBE": 5.3, "ωB97M-V on a cluster": 2.5}, "spread_in_decades": 2.8}]}, {"of": "Backwards from the path's end over the saddle. The molecule can desorb instead, so this doesn't rank gases by how readily they react.", "rates": [{"celsius": 300, "log10_per_second": {"r²SCAN+rVV10": null, "HSE06-D3(BJ)": null, "rev-vdW-DF2": null, "RPBE": null, "ωB97M-V on a cluster": 11.4}}, {"celsius": 400, "log10_per_second": {"r²SCAN+rVV10": null, "HSE06-D3(BJ)": null, "rev-vdW-DF2": null, "RPBE": null, "ωB97M-V on a cluster": 11.4}}, {"celsius": 500, "log10_per_second": {"r²SCAN+rVV10": null, "HSE06-D3(BJ)": null, "rev-vdW-DF2": null, "RPBE": null, "ωB97M-V on a cluster": 11.5}}]}]}, "states": {"about": "All of these are r²SCAN+rVV10's, unless a key names another method. An atom's number is its place in the cell, and a bonded neighbour is any atom within about 1.3 times the sum of the covalent radii, which at a saddle can be a mere contact. Energies count from the surface before the step, with any arriving gas far away. An imaginary wavenumber is from DFT's curvature along a direction that the optimiser's model gave, so its size is a lower limit. Stiff vibrations are the harmonic ones above 1300 cm⁻¹, of the atoms around the reacting bonds alone. Bader's charges are left out where their basins were doubtful, and on a slab with covalent bonds between like atoms, where their signs can mislead. Löwdin's are on another scale, and are too positive by the electrons that their orbitals miss, as their mean shows. A slab's gap and edges are those of the whole thin slab at its k-points, surface states and underside included, so they aren't the material's own. Those points omit Γ, so they can overstate even the slab's gap, and serve only to compare states. Where a molecule has no bound empty level, its LUMO is a state of its box. The dipole is the whole cell's, and is positive where its positive end is on top.", "in_order": [{"state": "the surface before the step", "is": "a minimum", "energy_eV": 0.0, "lengths_Å": {"I159–H160": 4.47, "Sn12–H160": 1.72, "Sn12–I159": 4.4, "Ge11–I159": 2.56}, "stiff_vibrations_per_cm": [1860], "bonded_neighbours_Å": {"Ge11": "Ge23 2.45, Ge27 2.45, I159 2.56, Sn12 2.68", "Sn12": "H160 1.72, Ge28 2.61, Ge24 2.61, Ge11 2.68", "I159": "Ge11 2.56", "H160": "Sn12 1.72"}, "loewdin_charges_e": {"Ge11": 0.07, "Sn12": 0.34, "I159": -0.14, "H160": -0.07, "mean of all atoms": 0.03}, "gap_eV": {"r²SCAN+rVV10": 1.77, "HSE06-D3(BJ)": 2.16}, "band_edges_from_the_vacuum_eV": {"r²SCAN+rVV10": {"highest_filled": -5.24, "lowest_empty": -3.47}, "HSE06-D3(BJ)": {"highest_filled": -5.42, "lowest_empty": -3.25}}, "dipole_e_Å": 0.01}, {"state": "the path's start", "is": "a minimum", "energy_eV": 0.0, "lengths_Å": {"I159–H160": 4.45, "Sn12–H160": 1.72, "Sn12–I159": 4.4, "Ge11–I159": 2.56}}, {"state": "the saddle", "is": "a saddle", "energy_eV": 1.6, "lengths_Å": {"I159–H160": 1.64, "Sn12–H160": 3.08, "Sn12–I159": 4.2, "Ge11–I159": 2.96}, "angles_deg": {"Sn12–H160–I159": 123, "Ge11–I159–H160": 79}, "imaginary_wavenumber_per_cm": 24, "stiff_vibrations_per_cm": [2056], "bonded_neighbours_Å": {"Ge11": "Ge27 2.44, Ge23 2.44, Sn12 2.76, I159 2.96", "Sn12": "Ge28 2.70, Ge24 2.70, Ge11 2.76", "I159": "H160 1.64, Ge11 2.96", "H160": "I159 1.64"}, "loewdin_charges_e": {"Ge11": 0.07, "Sn12": 0.01, "I159": 0.2, "H160": 0.11, "mean of all atoms": 0.03}, "gap_eV": {"r²SCAN+rVV10": 1.45, "HSE06-D3(BJ)": 1.84}, "dipole_e_Å": 0.46}, {"state": "the path's end", "is": "a minimum", "energy_eV": 1.58, "lengths_Å": {"I159–H160": 1.62, "Sn12–H160": 3.92, "Sn12–I159": 4.6, "Ge11–I159": 2.99}, "stiff_vibrations_per_cm": [2259], "bonded_neighbours_Å": {"Ge11": "Ge23 2.44, Ge27 2.45, Sn12 2.77, I159 2.99", "Sn12": "Ge28 2.71, Ge24 2.71, Ge11 2.77", "I159": "H160 1.62, Ge11 2.99", "H160": "I159 1.62"}, "loewdin_charges_e": {"Ge11": 0.07, "Sn12": 0.04, "I159": 0.22, "H160": 0.12, "mean of all atoms": 0.03}, "gap_eV": {"r²SCAN+rVV10": 1.45, "HSE06-D3(BJ)": 1.83}, "dipole_e_Å": 0.52}, {"state": "the surface after the step", "is": "a minimum", "bonded_neighbours_Å": {"Ge11": "Ge23 2.43, Ge27 2.43, Sn12 2.73", "Sn12": "Ge28 2.71, Ge24 2.71, Ge11 2.73"}, "loewdin_charges_e": {"Ge11": 0.16, "Sn12": 0.08, "mean of all atoms": 0.03}, "gap_eV": {"r²SCAN+rVV10": 1.05, "HSE06-D3(BJ)": 1.43}, "band_edges_from_the_vacuum_eV": {"r²SCAN+rVV10": {"highest_filled": -5.06, "lowest_empty": -4.01}, "HSE06-D3(BJ)": {"highest_filled": -5.22, "lowest_empty": -3.79}}, "dipole_e_Å": 0.17}, {"state": "the leaving gas", "is": "a molecule of HI", "lengths_Å": {"I159–H160": 1.61}, "stiff_vibrations_per_cm": [2320], "bonded_neighbours_Å": {"I159": "H160 1.61", "H160": "I159 1.61"}, "loewdin_charges_e": {"I159": -0.04, "H160": 0.11, "mean of all atoms": 0.04}, "homo_lumo_gap_eV": {"r²SCAN+rVV10": 5.62, "HSE06-D3(BJ)": 6.2}}]}, "structures": {"about": "Positions in Å of the reacting groups and the atoms that hold them, with the vacuum along +z. The slab is periodic in its plane, so two bonded atoms may be printed a cell apart. The minima and saddles are r²SCAN+rVV10's.", "the path's start": "Ge11 8.62 8.00 15.32; Sn12 11.30 8.00 15.54; Ge23 8.10 5.97 14.05; Ge24 11.92 5.93 14.08; Ge27 8.10 10.03 14.05; Ge28 11.92 10.07 14.08; I159 7.39 8.01 17.56; H160 11.82 8.00 17.18", "the saddle": "Ge11 8.89 8.00 15.11; Sn12 11.51 8.00 15.98; Ge23 8.08 5.96 14.05; Ge24 11.91 6.06 14.15; Ge27 8.08 10.04 14.05; Ge28 11.91 9.94 14.15; I159 7.74 8.00 17.85; H160 9.35 8.00 18.18", "the path's end": "Ge11 8.90 8.00 15.13; Sn12 11.53 8.00 16.01; Ge23 8.09 5.96 14.04; Ge24 11.90 6.07 14.15; Ge27 8.09 10.04 14.04; Ge28 11.90 9.93 14.15; I159 7.20 8.01 17.60; H160 8.53 8.00 18.53"}, "run_times": ["relaxations with the learned potential PET-MAD and D3(BJ) (160 atoms): 66 s on 8 vCPUs (Intel Xeon).", "search for the step's paths with the learned potential PET-MAD and D3(BJ) (160 atoms): 4,877 s on 16 vCPUs (AMD EPYC).", "r²SCAN+rVV10 relaxation in our DFT code, with the learned potential PET-MAD choosing the steps, 4 runs (158 to 160 atoms): 172 to 523 s each on 16 vCPUs (AMD EPYC, Intel Xeon).", "r²SCAN+rVV10 single point in our DFT code, with a search for lower electronic states, 8 runs (158 to 160 atoms): 223 to 1,380 s each on 16 vCPUs (AMD EPYC, AMD EPYC 9755, Intel Xeon, Intel Xeon 6975P-C).", "r²SCAN+rVV10 search for saddles and their ends in our DFT code, with the learned potential PET-MAD choosing the steps (160 atoms): 10,091 s on 16 vCPUs (Intel Xeon).", "r²SCAN+rVV10 relaxation of a molecule in our DFT code, with the learned potential PET-MAD choosing the steps (2 atoms): 63 s on 8 vCPUs (Intel Xeon).", "r²SCAN+rVV10 single point of a molecule in our DFT code, with a search for lower electronic states (2 atoms): 63 s on 8 vCPUs (Intel Xeon).", "rev-vdW-DF2 single point of a molecule in our DFT code, with a search for lower electronic states (2 atoms): 26 s on 8 vCPUs (Intel Xeon).", "RPBE single point of a molecule in our DFT code, with a search for lower electronic states (2 atoms): 18 s on 8 vCPUs (Intel Xeon).", "HSE06-D3(BJ) single point of a molecule in our DFT code, with a search for lower electronic states (2 atoms): 41 s on 8 vCPUs (Intel Xeon).", "rev-vdW-DF2 single point in our DFT code, with a search for lower electronic states (160 atoms): 289 s on 16 vCPUs (Intel Xeon 6975P-C).", "RPBE single point in our DFT code, with a search for lower electronic states (160 atoms): 356 s on 16 vCPUs (Intel Xeon).", "a run of our DFT code that needed more memory, 2 runs (158 to 160 atoms): 868 to 1,206 s each on 16 vCPUs (Intel Xeon, Intel Xeon 6975P-C).", "HSE06-D3(BJ) single point in our DFT code, with a search for lower electronic states (160 atoms): 45 s on one H100.", "rev-vdW-DF2 single points on 3 structures in our DFT code, with a search for lower electronic states (160 atoms): 1,752 s on 16 vCPUs (Intel Xeon Platinum 8259CL).", "RPBE single points on 3 structures in our DFT code, with a search for lower electronic states (160 atoms): 992 s on 16 vCPUs (Intel Xeon).", "HSE06-D3(BJ) single points on 3 structures in our DFT code, with a search for lower electronic states (160 atoms): 2,751 s on 32 vCPUs (Intel Xeon).", "r²SCAN+rVV10 force constants by finite differences in our DFT code, 4 runs (158 to 160 atoms): 1,551 to 2,425 s each on 16 vCPUs (AMD EPYC 9755, Intel Xeon, Intel Xeon 6975P-C).", "r²SCAN+rVV10 force constants by finite differences in our DFT code (2 atoms): 44 s on 8 vCPUs (Intel Xeon).", "single points of a molecule or a capped cluster in HSE06-D3(BJ), ωB97M-V, r²SCAN+rVV10, in a triple-zeta basis, in our DFT code, 3 runs (23 atoms): 34 to 42 s each on 16 vCPUs (AMD EPYC 9755, Intel Xeon 6975P-C).", "single points of a molecule or a capped cluster in HSE06-D3(BJ), ωB97M-V, r²SCAN+rVV10, in a triple-zeta basis, in our DFT code, 2 runs (2 to 21 atoms): 8 to 91 s each on 8 vCPUs (Intel Xeon)."]}